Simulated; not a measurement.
{"formula": "KV(HPO3)2", "space_group": "Cmc2_1", "property": "band gap", "method": {"name": "HSE06, without phonons or spin–orbit coupling", "program": "dft", "known_error": "In our tests on seven magnetic oxides of Ti or V, HSE06's gap was 0.9 to 2.2 eV wider than the measured one."}, "notes": ["Excitations within a partly filled d shell can absorb light far below this gap.", "Coordinates of k are in the reciprocal axes of the conventional cell.", "The remaining notes are on the crystal's structure and ground state.", "r²SCAN+U can choose the wrong magnetic order, or give one to a crystal that really has none.", "With a U, an order of the d orbitals can distort a crystal far more than it really does."], "caution": "The crystal's structure or ground state is in some doubt; see the notes after the results.", "values": {"band_gap_eV": 2.95, "gap_type": "direct", "valence_top_at": "zone-boundary point k = (0, 1, 0)", "conduction_bottom_at": "zone-boundary point k = (0, 1, 0)", "least_direct_gap_eV": 2.95, "sizes_of_the_largest_moments_within_atomic_spheres_μB": {"V": 1.56}}, "structure": {"cell": {"a": 5.318, "b": 9.311, "c": 12.186}, "sites": [["K", "4a", 0, 0.1646, 0], ["V", "4a", 0, 0.1683, 0.2954], ["H", "4a", 0, 0.1674, 0.5506], ["H", "4a", 0, 0.4984, 0.7386], ["P", "4a", 0, 0.1661, 0.6649], ["P", "4a", 0, 0.4978, 0.8527], ["O", "4a", 0, 0.0089, 0.6975], ["O", "4a", 0, 0.3472, 0.394], ["O", "8b", 0.2358, 0.4175, 0.8924], ["O", "8b", 0.2383, 0.2463, 0.6983]], "relaxed_in": "r²SCAN+U (U = 1 eV on V)", "starting_structure": "a calculated one from the Materials Cloud three-dimensional crystals database, as copied in the data set Massive Atomic Diversity"}, "ground_state": {"method": "r²SCAN+U", "program": "dft", "energy_above_hull_meV_per_atom": 0, "band_gap_eV": 1.28, "magnetic_order": "ferromagnetic", "kind_of_order_is_decided_in_this_method": false}, "notes_on_the_results": {"notes": ["Both edges belong to the majority spin.", "The conduction bands are as low at Γ, to within 0.01 eV.", "The remaining notes are on the crystal's structure and ground state.", "The crystal's relaxation began in space group P6_3mc with 24 atoms in the primitive cell, and didn't keep that symmetry.", "The magnetic order is undecided, since the lowest states are too close to rank with confidence.", "The gap depends on the order: in r²SCAN+U and on the same k-points, another state, with opposed spins and no net moment, has a gap that is 0.33 eV wider."]}, "run_times": {"this_property": ["HSE06 single point (24 atoms, 32 k-points, spin-polarised): 75 s on 16 vCPUs (AMD EPYC)."]}}